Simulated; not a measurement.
{"formula": "YScO2S", "space_group": "P4mm", "property": "surface energy and band edges", "of": {"face": "(0 0 1)", "terminations": ["S, with Y at 1.34 Å beneath it as cut", "Sc, with 2 O at 0.73 Å beneath it as cut"]}, "method": {"name": "r²SCAN on a slab", "program": "dft"}, "notes": ["The cut breaks 6.9 Sc–S (2.50 Å) bonds per nm², for the two new faces together.", "The slab's two sides differ, so its energy and stress are their means, and any pair of numbers is in the order of the terminations.", "The slab is bare and stoichiometric. A learned potential (PET-OMat) chose its cut.", "The remaining notes are on the crystal's structure and ground state.", "The gap in r²SCAN is typically 20 to 30% too narrow, by our tests."], "caution": "Some of these results are doubtful; see the notes after them.", "structure": {"cell": {"a": 3.82, "c": 5.832}, "sites": [["Y", "1a", 0, 0, 0], ["Sc", "1b", 0.5, 0.5, 0.3408], ["O", "2c", 0.5, 0, 0.2156], ["S", "1b", 0.5, 0.5, 0.7695]], "relaxed_in": "r²SCAN", "starting_structure": "a calculated one from the Open Quantum Materials Database", "slab": {"atoms": 20, "thickness_A": 23.3, "surface_cell": {"a": 3.82, "b": 3.82, "gamma": 90.0}}}, "values": {"mean_surface_energy_J_per_m2": null, "ionisation_energy_eV": null, "electron_affinity_eV": null}, "ground_state": {"method": "r²SCAN", "program": "dft", "energy_above_hull_meV_per_atom": 38, "magnetic_order": "none"}, "notes_on_the_results": {"notes": ["As cut, the slab has an electric field inside, from a polar cut or from charge that passes between its sides, and it wasn't relaxed. Another termination of this face needn't have one. Such a field tilts a slab's levels, and makes its energy depend on its thickness. So its figures are unreliable, and none is given as a value."], "on_the_method": {"known_error": "None applies, since it gives no value."}}, "run_times": {"this_property": ["The learned potential PET-OMat, first guess at the structure, which DFT may not use (5 atoms): 10 s on 4 vCPUs (AMD EPYC).", "The learned potential PET-OMat, screening and relaxations of candidate slabs, 5 runs (at most 128 atoms): from 48 s (1 face) to 2.9 min (12 faces) on 16 vCPUs (AMD EPYC), summing to 6.4 min.", "r²SCAN single point, 15 runs: from 17 s (40 atoms, 18 k-points, cell with vacuum) to 3.3 min (70 atoms, 64 k-points, cell with vacuum) on 16 vCPUs, summing to 14 min.", "r²SCAN single point, 16 runs: from 7 s (5 atoms, 198 k-points) to 1.8 min (5 atoms, 2,700 k-points) on 4 vCPUs, summing to 9.8 min.", "r²SCAN relaxation in a fixed cell, 4 runs (10 k-points, cell with vacuum): from 21 s (40 atoms, 5 steps) to 48 s (60 atoms, 7 steps) on 16 vCPUs, summing to 2.4 min.", "r²SCAN single point with band energies, 2 runs (60 atoms, 12 k-points, bands at 21 k-points, cell with vacuum): 56 to 78 s each on 16 vCPUs (AMD EPYC).", "r²SCAN single point with band energies, 2 runs (5 atoms, bands at 1 k-point): 4 s (108 k-points) and 7 s (64 k-points) on 4 vCPUs.", "HSE06 single point with band energies (5 atoms, 64 k-points, bands at 1 k-point): 9 s on 16 vCPUs (AMD EPYC).", "HSE06 single point, 2 runs (40 atoms, 8 k-points, cell with vacuum): 86 s to 2.4 min each on 16 vCPUs.", "Together these used 8.4 vCPU-hours.", "These runs were for 8 cuts of its faces together."]}}